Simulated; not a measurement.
{"formula": "Co7Al12", "space_group": "P-1", "property": "Bader charges", "method": {"name": "r²SCAN, with Bader's analysis of the density", "program": "our DFT code", "known_error": "In our tests on over 100 crystals, our DFT code's and VASP's mean charges of an element differed by 0.01 e in the median, and by about 0.3 e at most, in perchlorates, where our DFT code's match a calculation with all the electrons."}, "notes": ["Sites are numbered by element in the order of the structure's list, and are given only where an element's atoms differ by 0.05 e or more.", "A Bader charge is not an oxidation state: in a salt it's usually smaller, and in an alloy it also counts how the atoms share the space.", "Our own script averages the atoms' charges, and gives any maximum of the density on a bond between two like atoms of a non-metal or metalloid to those atoms.", "Electrons between the atoms, as in an electride, count as an atom's unless the density has a maximum there.", "The remaining notes are on the crystal's structure and ground state.", "r²SCAN puts the magnetic metals Cr, Fe and Co too low in energy beside many of their compounds, so one that has been made can seem unstable, most of all where that element is among its competing phases.", "r²SCAN can give a metal moments that are too large, or that the real one lacks, and can choose the wrong order."], "caution": "The crystal's structure or ground state is in some doubt; see the notes after the results.", "structure": {"cell": {"a": 4.68, "b": 6.308, "c": 8.667, "alpha": 88.38, "beta": 73.99, "gamma": 83.53}, "sites": [["Co", "1a", 0, 0, 0], ["Co", "2i", 0.1139, 0.3584, 0.1125], ["Co", "2i", 0.2443, 0.5197, 0.5818], ["Co", "2i", 0.4346, 0.8566, 0.4038], ["Al", "2i", 0.1195, 0.1874, 0.4913], ["Al", "2i", 0.1857, 0.2932, 0.8235], ["Al", "2i", 0.256, 0.8589, 0.7015], ["Al", "2i", 0.2889, 0.5405, 0.3023], ["Al", "2i", 0.338, 0.0031, 0.1653], ["Al", "2i", 0.3397, 0.6659, 0.97]], "relaxed_in": "r²SCAN", "starting_structure": "a guess, made by putting other elements into another crystal's structure, and relaxing or resizing it with learned potentials"}, "values": {"mean_charges_e": {"Co": -2.87, "Al": 1.67}, "charges_of_unlike_sites_e": {"Co1": -3.02, "Co2": -3.17, "Co3": -1.91, "Co4": -3.46, "Al1": 1.75, "Al2": 1.78, "Al3": 1.61, "Al4": 1.68, "Al5": 1.6, "Al6": 1.63}, "mean_basin_volumes_Å3": {"Co": 22.5, "Al": 7.2}}, "ground_state": {"method": "r²SCAN", "program": "our DFT code", "energy_above_hull_meV_per_atom": 66, "magnetic_order": "antiferromagnetic", "kind_of_order_is_decided_in_this_method": false}, "notes_on_the_results": {"notes": ["The remaining notes are on the crystal's structure and ground state.", "The magnetic order is undecided, since the lowest states are too close to rank with confidence."]}, "run_times": {"this_property": ["Our DFT code, r²SCAN single point with Bader charges (38 atoms, 192 k-points, spin-polarised): 4.8 min on 16 vCPUs (AMD EPYC)."]}}